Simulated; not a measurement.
{"series": "La in place of the oxide's cation in the middle of the oxide, for orthorhombic Hf₀.₅Zr₀.₅O₂ between electrodes, by the electrode", "what_changes": "the electrode", "about": "These values are gathered from the members' own records, and the series may have further members that aren't given here. A pair of members is compared in the methods that have both. The methods disagree on it if two put it in opposite orders, each by more than any stated margin, and it's otherwise too close to tell if one is within that margin. Signs are counted likewise. A percentage is null where the mean size is within the margin. Agreement between methods doesn't show that they're right.", "quantities": [{"quantity": "the formation energy at the electrode's Fermi level, with atoms from their elements, in eV", "methods_and_checks": ["Plane-wave PAW DFT, with waves that fade out about a cutoff of 510 eV and end at 561, a shifted 2×2×1 k-mesh and 0.2 eV of Gaussian smearing, extrapolated to none. The meta-GGA r²SCAN relaxed all the atoms, and so did the screened hybrid HSE06 for a defect that was put over 3.5 Å into the oxide. The other values, with the meta-GGA LAK's and the GGA PBEsol's, are single points on r²SCAN's structures. Each functional's last run had a search for lower electronic states, and a free spin unless a note says otherwise. A hybrid gives the oxide the widest gap of these, and is the least suited to the metal. Against 10 measured barriers for electrons, in stacks with stoichiometric interfaces, HSE06 was 1.34 eV off on average (42% of their size), mostly too low. That failed our check, as it did no better between like cases than predicting no change. Against 8 measured barriers for electrons, in stacks with oxidised interfaces, HSE06 was 0.80 eV off on average (25% of their size), mostly too low. That failed our check, as it did no better between like cases than predicting no change. A defect's shift of the barrier had the measured sign in 9 of 9 cases in HSE06, as a median over sites, though 7 of those medians were under 0.1 eV. No formation energy or size of a shift was checked. The members also differ in their sites' own bonding. Each stack has its own density, of 6 to 11 × 10¹³ defects per cm², and no energy is corrected to a lone defect."], "members": [{"member": "TiN(111) with 5.6 more O per nm², 7.7 Å from the electrode's outer plane at interface 1, in the orthorhombic Hf₀.₅Zr₀.₅O₂, where Hf234 had seven O", "note": "Its charge state is −1 in HSE06 and r²SCAN and −2 in LAK. In LAK and r²SCAN the oxide's inner atoms hold a little charge at the Fermi level, in the tails of the electrode's states or in states of their own. In r²SCAN charge −2 is only 0.04 eV higher, and may well be the lower for a lone defect. The clean oxide has filled states of its own in its gap, 1.1 eV under the Fermi level in r²SCAN. With a free spin HSE06 makes a false magnet of this electrode (0.19 μB on its average atom), which its values here include. In HSE06 the spins of far atoms differ from the clean stack's, which adds noise to that energy. The oxide's first layer at interface 1 is polarised the other way, which makes a head-to-head wall about 5 Å in, with an extra O atom. The Zr atoms at the head-to-head wall can trap electrons, which then count in the charge state of a defect beside them.", "HSE06": 0.29, "LAK": 0.59, "r²SCAN": 0.4}, {"member": "TiN(111), 7.7 Å from the electrode's outer plane at interface 2, in the orthorhombic Hf₀.₅Zr₀.₅O₂, where Hf261 had seven O", "note": "In LAK and r²SCAN the oxide's inner atoms hold a little charge at the Fermi level, in the tails of the electrode's states or in states of their own. With a free spin HSE06 makes a false magnet of this electrode (0.10 μB on its average atom), so its values here have no spin. In LAK the spins of far atoms differ from the clean stack's, which adds noise to that energy.", "HSE06": -0.1, "LAK": 0.42, "r²SCAN": 0.11}, {"member": "W(001) with 6.0 more O per nm², 8.0 Å from the electrode's outer plane at interface 1, in the orthorhombic Hf₀.₅Zr₀.₅O₂, where Zr155 had seven O", "note": "Its charge state is −1 in HSE06, LAK and r²SCAN. ", "HSE06": 0.84, "LAK": 1.14, "r²SCAN": 0.82}, {"member": "W(001), 8.1 Å from the electrode's outer plane at interface 2, in the orthorhombic Hf₀.₅Zr₀.₅O₂, where Zr182 had seven O", "note": "Its charge state is −1 in HSE06, LAK and r²SCAN. At interface 2 the electrode has drawn O outwards, so that the oxide's outer layers there are rebuilt and have O vacancies of their own.", "HSE06": 0.24, "LAK": 0.55, "r²SCAN": 0.22}], "agreement": {"margin": 0.05, "all methods": {"on_each_member's_sign": {"agree": 3, "disagree": 1}, "on_each_pair's_order": {"agree": 5, "disagree": 0, "too_close_to_tell": 1}}, "LAK against HSE06": {"on_each_member's_sign": {"agree": 3, "disagree": 1}, "on_each_pair's_order": {"agree": 5, "disagree": 0, "too_close_to_tell": 1}, "mean_difference": 0.357, "mean_absolute_difference_as_percent_of_the_mean_size": 97.3, "mean_absolute_difference_in_changes_between_members_as_percent_of_their_mean_size": 23.3}, "r²SCAN against HSE06": {"on_each_member's_sign": {"agree": 3, "disagree": 1}, "on_each_pair's_order": {"agree": 5, "disagree": 0, "too_close_to_tell": 1}, "mean_difference": 0.07, "mean_absolute_difference_as_percent_of_the_mean_size": 24.5, "mean_absolute_difference_in_changes_between_members_as_percent_of_their_mean_size": 28.6}}}]}